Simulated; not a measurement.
{"formula": "Cu2CoTi3S8", "space_group": "R-3m", "property": "magnetic ground state among collinear orders", "method": {"name": "r²SCAN", "program": "dft", "known_error": "On metals of V to Ni other than oxides and halides in our tests, it told rightly whether a magnet has a net moment or is an antiferromagnet in 82 of 96, made strong magnets' net moments 14% too large on average, and gave moments to 13 of 22 that have no magnetic order. Its competing phases and elements may have used any of our builds. Put on one zero, their energies agreed within 0.13 meV per atom in nine of ten, but about one magnetic run in fifty ended in another state."}, "notes": ["The moments are spins alone, and a site's is that within a sphere whose radius is about 0.4 of its atom's shortest bond.", "A label such as S2 counts that element's sites, in the structure's order.", "The polarisation is averaged over about 0.1 eV.", "Moments that are too large can reverse the polarisation's sign, as they do in iron.", "In our tests r²SCAN made most magnetic metals' net moments too large, a few by over half. A weak moment can be several times too large, and even a large one may not be real.", "Without a U, r²SCAN can turn an insulating sulfide or selenide with moments into a metal, as r²SCAN did GaV₄S₈ in our tests, though most such metals had no gap in HSE06 either."], "caution": "Some of these results are doubtful; see the notes after them.", "structure": {"cell": {"a": 6.967, "c": 17.226}, "sites": [["Cu", "6c", 0, 0, 0.3764], ["Co", "3a", 0, 0, 0], ["Ti", "9d", 0.5, 0, 0.5], ["S", "6c", 0, 0, 0.2461], ["S", "18h", 0.1557, 0.8443, 0.0823]], "relaxed_in": "r²SCAN", "starting_structure": "a calculated one from the Materials Project"}, "values": {"magnetic_order": "ferromagnetic", "kind_of_order_is_decided_in_this_method": true, "net_moment_μB_per_formula_unit": 0.91, "magnetisation_T": 0.044, "site_moments_μB": {"Cu": -0.04, "Co": 0.71, "Ti": 0.14, "S2": -0.03}, "spin_polarisation_at_fermi_level_percent": 78, "list_of_orders": [{"order": "parallel spins", "energy_meV_per_magnetic_atom": 0}, {"order": "spins opposed in 1/3 of the Co–Co pairs at 6.97 Å and 1/6 at 7.01 Å", "energy_meV_per_magnetic_atom": 16.6}, {"order": "spins opposed in 2/3 of the Co–Co pairs at 6.97 Å and 1/3 at 7.01 Å", "energy_meV_per_magnetic_atom": 29}, {"order": "spins opposed in 2/3 of the Co–Co pairs at 6.97 Å and 2/3 at 7.01 Å (0.5 μB on Co)", "energy_meV_per_magnetic_atom": 57}]}, "ground_state": {"method": "r²SCAN", "program": "dft", "energy_above_hull_meV_per_atom": 25}, "notes_on_the_results": {"notes": ["By their coarse meshes of k-points, the list's energies can be several meV off.", "This is the lowest state found from 12 collinear starts. The list's distances and energies, per Co, are from rougher runs with fewer k-points, on the structure relaxed from parallel spins. With the two compared states relaxed and with the full k-points, the best other state of short period (spins opposed in 2/3 of the pairs at 6.97 Å and 1/3 at 7.01 Å) lies 24 meV per Co higher. An order that turns over less often, as with two layers up and two down, or unevenly, as with one spin in four, lies closer to parallel spins, at +15.3 meV per Co with the full k-points, but isn't counted as the best other state. The list leaves out further states, from +75 up."]}}